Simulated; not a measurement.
{"film": "amorphous In–Zn oxide (In:Zn = 5:1)", "defect": "one added O", "series": "Added O atoms in amorphous In–Zn oxide (In:Zn = 5:1), from site to site", "method": "Plane-wave PAW DFT in our DFT code, at the one k-point (¼, ¼, ¼) and at the film's own fixed lattice. r²SCAN found the structures, with the middle of a smooth cutoff at 330 eV in the searches and then at 540 eV. HSE06, DD-PBE0 and HISS are single points at those structures, at 510 eV. DD-PBE0 has 1/ε∞ = 0.244 of exact exchange, by the film's calculated ε∞, and HISS is a double range-separated hybrid. An even number of electrons was relaxed without spin, and then tested for a lower magnetic state in r²SCAN, but in the hybrids only at a peroxide's saddles with a narrow gap. \"HSE06, relaxed\" is no single point, but has each structure converged again in HSE06. At each charge DFT relaxed starting structures about the site. Where a first round of those gave a form of the wanted sort, with an even number of electrons, a learned potential proposed more. The lowest form of that sort was taken, which needn't be the lowest in the cell. Where hops were searched, it then settled, step by step, into any lower minimum that it reaches with its charge kept, either over less than 0.2 eV or, if that minimum is no hop away, by a way no higher than its lowest hop. The film wasn't annealed about it. At −2 the added O is an oxide ion like the rest, and is taken to be the one that is left over when all O are matched to the perfect film's sites by the least movement. At 0 two O are bonded, as a peroxide. The first starts lay within about 3.5 Å of the chosen O, and were followed wherever they relaxed to. The charge −1, which has one hole within 4.2 Å of the added O, was searched from their forms. A single hole counts as trapped if two atoms have at least 0.45 of its spin in r²SCAN, by Hirshfeld's moments. r²SCAN tends to spread a hole, and to distort the film too little about it. It may find none where a hybrid would, and the hybrids' single points may bind one too weakly. That, or a missed form, would make the correlation energy U too low. So a hole was also relaxed in HSE06 directly, with the metals pushed back from one O near the defect, and the spin set there. It began from r²SCAN's lowest minimum, or from the form with no hole, and r²SCAN's starts may include its result. In \"HSE06, relaxed\", levels and comparisons between sites take the lower of the two forms, unless that hole went over 4.2 Å away. Where it's over 0.1 eV the lower, those comparisons leave out the other methods' values that involve this charge, as a film's means always do. They leave out those values in every method where HSE06's hole didn't stay at the defect, and r²SCAN's lies over 0.2 eV above one that spread or went elsewhere. A formation energy has the Fermi level at the same method's conduction edge, counts O from ½O₂ at rest, and has Kumagai and Oba's correction for a charge's images. A level (q/q′) is the Fermi level at which those charges' lowest forms tie. Unless they say otherwise, levels are counted from the same method's conduction edge in the perfect cell, with its atoms at rest, so a positive one is in the band. The valence edge is that cell's highest filled level, and a level under it means that the holes would rather be in the band. Two charges' forms may lie at different places, and what is calculated from both then includes the energy of that move. The edges are from a 2×2×2 mesh through Γ. Electrons that spread over more than a quarter of the atoms are the band's, and give no value. Atoms' charges and spins, lengths and harmonic wavenumbers are r²SCAN's, the last with all but the defect's own atoms held. A free energy adds the ideal gases, those atoms' modes and an O₂'s spin states, less the chosen O's three modes for each O of the film that those atoms include or replace, and no other change in the film's vibrations or edges. To see whether the glass itself had relaxed, each of r²SCAN's forms was undone and relaxed, which can miss a gain. A form one hop away wasn't, and may include one. It's the end of a hop that was recorded, and others may end lower. In, Ga and Zn count as bonded to O, F or N within 2.65, 2.35 and 2.5 Å, and to Cl within 0.35 more. Two anions are bonded within 2.1 Å, or 2.3 with Cl. A metal's count of O leaves out an added O₂. Its bond to O is broken or made if it passes that length by 0.15 Å on both sides. Coordinates are in Å from the middle of the defect's anions, or from the O that has most of a lone hole, as are a form's distances to the chosen site and to other forms. The film's change leaves out any atom that is added or taken out, with its bonds.", "film's_making": "The film is modelled by 7 cubic, periodic and stoichiometric cells of 174 atoms, with no surface and no hydrogen of their own. A learned potential cooled each from a melt, at 30 K/ps from 1,900 to 700 K, at no pressure. Most compositions were cooled more slowly, but those like this one then tend to crystallise. 1 more of this film's cells was dropped for beginning to crystallise. r²SCAN relaxed the cells to zero pressure, though a cube keeps a shear stress of about 1 GPa, and aged them: it put a vacancy (neutral, and +2) or a proton at each O, or a hydride beside each metal atom, relaxed, undid that and relaxed again, and kept any form that was over 0.04 eV lower with no O–O or metal–metal bond. A wider search can still find lower ones. A sputtered or ALD film isn't made so, and its structure may differ.", "known_errors": "At 30 sites of ten such defects in three compositions, r²SCAN's search was repeated with up to twice the starts and other random shakes. Of their 55 forms, 51 kept their energy within 0.05 eV. The other four differed by 0.3 to 0.5 eV (20 to 35% of r²SCAN's mean gap), two each way, so a search can miss a lower form. In cells four times as large, relaxed again in r²SCAN at the lower cutoff and with no new search, 55 formation energies moved by 0.13 eV, and 39 levels by 0.12 (root mean squares; both about 9% of that gap). Those of charged added O, of two holes and of two trapped electrons moved by up to 0.5. At the same structures, 16 r²SCAN levels differed in VASP by 0.04 eV, and 47 formation energies by 0.08 (root mean squares; 3 and 6% of that gap). From each method's conduction edge, 27 two-electron levels of added O, and of N, F or Cl in an O's place, lay on average 0.60 eV higher in r²SCAN than in the RPA with G₀W₀'s edge, and 0.42 higher in HSE06 (20 and 14% of G₀W₀'s gap). DD-PBE0's and HISS's differed from the RPA's by 2 and 4% of it (root mean squares).", "lab_check": "No energy or level of this defect in an amorphous film was compared with a measurement, so those and their trends with composition are unchecked. We found no sound measured energy of a peroxide of In, Ga or Zn. In crystals, the enthalpies of making Li₂O₂, SrO₂ and BaO₂ from their metals' oxides and O₂ were compared with measured ones, at 298 K and with r²SCAN's harmonic modes. HSE06's were too high by 0.29 eV for each added O (a root mean square; 49% of their size), which misses our bar of 0.2 eV, DD-PBE0's by 49%, HISS's by 41% and r²SCAN's by 27%. HSE06's changes between metals were off by 17% of the measured changes, within our bar of 50%. HSE06's gap of amorphous InGaZnO₄ is 21% under measured ones, and DD-PBE0's and HISS's are 8 to 9% over.", "cell": {"atoms": "In60 Zn12 O102", "side_Å": 13.24, "film's_density_g/cm³": 6.63}, "site": "cell 6, site 100, an O that was chosen at random, apart from its cell's others", "cell's_gap_eV": {"r²SCAN": 1.03, "HSE06": 2.03, "DD-PBE0": 2.66, "HISS": 2.93, "HSE06, relaxed": 2.12}, "calculated_static_permittivity_in_the_correction": 15.4, "charges": [{"charge": "0", "starting_structures": "51", "it_is": "a peroxide ion", "bonds": ["O–O at 1.454 Å"], "its_anions": [{"atom": "O", "its_metals_(and_how_many_O_each_has)": "In at 2.11 Å (6 O), In at 2.17 Å (6 O)", "Bader_charge_e": -0.72}, {"atom": "O", "its_metals_(and_how_many_O_each_has)": "In at 2.12 Å (5 O), In at 2.16 Å (6 O)", "Bader_charge_e": -0.68}], "from_the_chosen_site_Å": 3.35, "film's_change": {"furthest_move": "O by 0.65 Å", "move_over_0.5_Å": "2 O and 1 In", "bonds_broken": "3 In–O", "bonds_made": "1 In–O"}, "atoms_within_3.5_Å_xyz": "O -0.13 -0.01 0.72; O 0.13 0.01 -0.72; In 2.22 0.29 -0.64; In -1.50 -0.84 -1.87; In 0.64 -1.60 1.97; In -1.31 1.27 1.92; O -2.09 -1.81 -0.05; O 2.40 -0.81 1.12; O -2.17 2.44 0.31; O -0.19 0.09 3.32; O -0.14 2.72 -1.93; O 0.63 -3.25 0.52; O -0.43 -2.80 -2.03", "its_own_atoms'_wavenumbers_cm⁻¹": [939, 550, 509, 308, 208, 188], "highest_filled_Kohn–Sham_level,_where_it's_over_the_valence_edge_and_lies_at_the_defect,_from_the_conduction_edge_eV": {"r²SCAN": -0.78, "HSE06": -1.81, "DD-PBE0": -2.45, "HSE06, relaxed": -1.84}, "formation_energy_eV": {"r²SCAN": 0.72, "HSE06": 0.78, "DD-PBE0": 0.78, "HISS": 0.55, "HSE06, relaxed": 0.76}, "to_add_for_a_free_energy_eV": {"against": "0.2 bar of O₂"}}, {"charge": "−1", "starting_structures": "10, of which 8 trapped their charge on other atoms", "its_anions": [{"atom": "O", "its_metals_(and_how_many_O_each_has)": "In at 2.15 Å (5 O), In at 2.17 Å (7 O), In at 2.19 Å (6 O), In at 2.35 Å (6 O)", "Bader_charge_e": -1.18, "spin": 0.26}], "atoms_with_at_least_0.1_of_the_hole's_spin": [{"atom": "O", "its_metals_(and_how_many_O_each_has)": "In at 2.17 Å (5 O), In at 2.29 Å (6 O), In at 2.33 Å (6 O), In at 2.41 Å (7 O)", "Bader_charge_e": -1.01, "spin": 0.51, "is_the_defect's_own_atom": false}, {"atom": "O", "its_metals_(and_how_many_O_each_has)": "In at 2.15 Å (5 O), In at 2.17 Å (7 O), In at 2.19 Å (6 O), In at 2.35 Å (6 O)", "Bader_charge_e": -1.18, "spin": 0.26, "from_the_first_Å": 2.48, "is_the_defect's_own_atom": true}, {"atom": "O", "its_metals_(and_how_many_O_each_has)": "In at 2.08 Å (5 O), In at 2.11 Å (5 O), In at 2.29 Å (6 O)", "Bader_charge_e": -1.22, "spin": 0.12, "from_the_first_Å": 2.82, "is_the_defect's_own_atom": false}], "from_the_chosen_site_Å": 4.6, "film's_change": {"furthest_move": "O by 1.20 Å", "move_over_0.5_Å": "17 O and 8 In", "bonds_broken": "14 In–O", "bonds_made": "15 In–O and 1 Zn–O"}, "atoms_within_3.5_Å_xyz": "O 0.00 0.00 0.00; In -1.49 0.82 -1.32; In -0.89 -1.10 1.64; In 1.52 -0.24 -1.56; In 1.52 0.84 1.60; O -2.27 -0.95 -0.33; O 0.35 1.48 -2.22; O -0.33 0.75 2.63; O 1.33 -1.48 2.01; O 2.80 0.44 -0.02; O -0.04 -1.50 -2.46; O 0.89 2.76 0.69; O -0.54 -2.98 0.56; O -2.48 1.86 0.19; In -1.04 2.50 1.79; O 2.17 -2.31 -1.37", "formation_energy_eV": {"r²SCAN": 0.88, "HSE06": 1.17, "DD-PBE0": 0.89, "HISS": 0.47, "HSE06, relaxed": 1.14}, "the_hole_as_it_relaxed_in_HSE06_directly,_with_that_method's_lengths_and_spins": {"its_anions": [{"atom": "O", "its_metals_(and_how_many_O_each_has)": "In at 2.16 Å (6 O), In at 2.17 Å (7 O), In at 2.19 Å (6 O), In at 2.41 Å (6 O)", "spin": 0.27}], "atoms_with_at_least_0.1_of_the_hole's_spin": [{"atom": "O", "its_metals_(and_how_many_O_each_has)": "In at 2.18 Å (6 O), In at 2.34 Å (6 O), In at 2.35 Å (6 O), In at 2.45 Å (7 O)", "spin": 0.64, "is_the_defect's_own_atom": false}, {"atom": "O", "its_metals_(and_how_many_O_each_has)": "In at 2.16 Å (6 O), In at 2.17 Å (7 O), In at 2.19 Å (6 O), In at 2.41 Å (6 O)", "spin": 0.27, "from_the_first_Å": 2.38, "is_the_defect's_own_atom": true}], "from_the_chosen_site_Å": 4.61, "from_the_other_charges'_forms_Å": {"0": 3.1, "−2": 0.3}, "film's_change": {"furthest_move": "O by 1.21 Å", "move_over_0.5_Å": "16 O, 6 In and 1 Zn", "bonds_broken": "14 In–O", "bonds_made": "15 In–O and 1 Zn–O"}, "formation_energy_eV": {"HSE06, relaxed": 1.14}}}, {"charge": "−2", "starting_structures": "39", "it_is": "an oxide ion", "its_anions": [{"atom": "O", "its_metals_(and_how_many_O_each_has)": "In at 2.13 Å (6 O), In at 2.14 Å (5 O), In at 2.16 Å (7 O), In at 2.19 Å (6 O)", "Bader_charge_e": -1.32}], "from_the_chosen_site_Å": 4.51, "film's_change": {"furthest_move": "O by 1.24 Å", "move_over_0.5_Å": "19 O, 8 In and 1 Zn", "bonds_broken": "15 In–O", "bonds_made": "17 In–O and 1 Zn–O"}, "atoms_within_3.5_Å_xyz": "O 0.00 0.00 0.00; In 1.41 -0.20 -1.58; In -1.59 0.58 -1.31; In -1.09 -1.08 1.51; In 1.34 0.84 1.52; O 0.17 1.48 -2.23; O -0.53 0.74 2.57; O -2.52 -1.02 -0.31; O 2.72 0.48 -0.05; O 1.18 -1.50 1.99; O -0.26 -1.44 -2.46; O 0.73 2.79 0.64; O -0.70 -3.00 0.50; O -2.59 1.83 0.07; In -1.22 2.49 1.70; O 1.99 -2.30 -1.44", "its_own_atoms'_wavenumbers_cm⁻¹": [562, 517, 339], "formation_energy_eV": {"r²SCAN": -0.04, "HSE06": -0.11, "DD-PBE0": -0.67, "HISS": -1.34, "HSE06, relaxed": -0.15}, "of_which_the_images'_correction_in_r²SCAN_eV": 0.19, "to_add_for_a_free_energy_eV": {"against": "0.2 bar of O₂"}}], "between_the_charges'_forms_in_r²SCAN_Å": {"0 and −1": 3.1, "0 and −2": 2.9, "−1 and −2": 0.2}, "levels_from_the_conduction_edge_eV": {"(0/−2)": {"r²SCAN": -0.38, "HSE06": -0.44, "DD-PBE0": -0.73, "HISS": -0.95, "HSE06, relaxed": -0.45}, "(0/−1)": {"r²SCAN": 0.16, "HSE06": 0.4, "DD-PBE0": 0.12, "HISS": -0.08, "HSE06, relaxed": 0.39}, "(−1/−2)": {"r²SCAN": -0.92, "HSE06": -1.28, "DD-PBE0": -1.57, "HISS": -1.81, "HSE06, relaxed": -1.29}}, "those_levels_over_the_valence_edge_eV": {"(0/−2)": {"r²SCAN": 0.65, "HSE06": 1.59, "DD-PBE0": 1.93, "HISS": 1.98, "HSE06, relaxed": 1.67}, "(0/−1)": {"r²SCAN": 1.19, "HSE06": 2.43, "DD-PBE0": 2.77, "HISS": 2.85, "HSE06, relaxed": 2.51}, "(−1/−2)": {"r²SCAN": 0.11, "HSE06": 0.75, "DD-PBE0": 1.09, "HISS": 1.12, "HSE06, relaxed": 0.83}}, "correlation_energy_U,_the_second_electron's_level_less_the_first's_eV": {"r²SCAN": -1.09, "HSE06": -1.68, "DD-PBE0": -1.68, "HISS": -1.73, "HSE06, relaxed": -1.67}, "stablest_of_these_charges_at_the_conduction_edge,_before_any_hop": {"r²SCAN": "−2", "HSE06": "−2", "DD-PBE0": "−2", "HISS": "−2", "HSE06, relaxed": "−2"}, "those_methods_agree_on_it": true, "notes": ["At charge −1, the film doesn't go back once the defect is undone, but in r²SCAN stays 0.56 eV over where it began.", "At charge −2, the film doesn't go back once the defect is undone, but in r²SCAN stays 0.56 eV over where it began.", "At charge −1, r²SCAN's search also reached a form that is 0.23 eV lower, but isn't counted, as it traps its charge on other atoms."], "note_on_the_runs": "A run of rough relaxations has up to four, with the time of all and the steps of the longest.", "run_times": ["rough r²SCAN relaxations of a search, in our DFT code, 40 runs (174 to 175 atoms): 131 to 1,804 s each on 4 vCPUs (AMD EPYC, Intel Xeon).", "relaxations with a learned potential, and not DFT, 2 runs (175 atoms): 7 to 10 s each on one shared H100.", "r²SCAN relaxation and single point, in our DFT code, 7 runs (174 to 175 atoms): 173 to 1,021 s each on 8 vCPUs (AMD EPYC, Intel Xeon).", "single points in HSE06, DD-PBE0, HISS, with the search for lower states, in our DFT code, 5 runs (174 to 175 atoms): 47 to 149 s each on one H100.", "HSE06 relaxation and single point, in our DFT code, 6 runs (174 to 175 atoms): 21 to 78 s each on one H100.", "r²SCAN force constants by finite differences, in our DFT code, 3 runs (174 to 175 atoms): 215 to 902 s each on 8 vCPUs (AMD EPYC, Intel Xeon).", "the molecule O₂ in each method, in our DFT code (2 atoms): 76 s on one H200.", "rough r²SCAN relaxations of a search, in our DFT code (174 atoms): 41 s on 8 vCPUs (AMD EPYC).", "single points in r²SCAN, HSE06, DD-PBE0, HISS, with the search for lower states, in our DFT code (174 atoms): 137 s on one H100.", "single points in HSE06, with the search for lower states, in our DFT code (174 atoms): 40 s on one H100."]}